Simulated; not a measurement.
{"formula": "C11H20AuClN2", "space_group": "C2/c", "property": "band gap", "method": {"name": "HSE06, without phonons or spin–orbit coupling, but for the values that name the coupling", "program": "dft", "known_error": "In our tests on crystals of molecules or rare-gas atoms, HSE06's gap was 2 to 4.6 eV narrower than our G₀W₀'s and 3.8 narrower than one measured band gap, though 0.3 above one edge of absorption."}, "notes": ["HSE06's band edges were sought on its k-mesh, at points where the ground state's bands lie at or near their edges, and where its own levels pointed to a narrower gap. So a place that symmetry doesn't fix is usually taken from those bands, and is only rough.", "The change that spin–orbit coupling makes to the gap is from HSE06 made self-consistent with it.", "Coordinates of k are in the reciprocal axes of the conventional cell."], "values": {"band_gap_eV": 5.3, "gap_type": "indirect", "valence_top_at": "zone-boundary point k = (0, 1, 0)", "conduction_bottom_at": "near k = (0.08, 0.06, −0.25)", "least_direct_gap_eV": 5.37, "least_direct_gap_at": "near k = (0.36, 0.53, −0.3)", "band_gap_with_spin_orbit_eV": 5.18, "least_direct_gap_with_spin_orbit_eV": 5.25}, "structure": {"cell": {"a": 11.078, "b": 11.482, "c": 10.764, "beta": 106.64}, "sites": [["N", "8f", 0.09, 0.0257, 0.3243], ["H", "8f", 0.1127, 0.2125, 0.3431], ["H", "8f", 0.1102, 0.0177, 0.0752], ["H", "8f", 0.1083, 0.1532, 0.9948], ["H", "8f", 0.1295, 0.3828, 0.0581], ["H", "8f", 0.1311, 0.4385, 0.4436], ["H", "8f", 0.1894, 0.4496, 0.2117], ["H", "8f", 0.1855, 0.359, 0.5895], ["H", "8f", 0.2331, 0.1496, 0.532], ["H", "8f", 0.2488, 0.1039, 0.1087], ["H", "8f", 0.2335, 0.1744, 0.8299], ["Au", "4e", 0, 0.7817, 0.25], ["C", "4e", 0, 0.9543, 0.25], ["C", "8f", 0.0562, 0.1402, 0.2964], ["C", "8f", 0.1651, 0.0764, 0.0328], ["C", "8f", 0.2062, 0.0141, 0.9265], ["C", "8f", 0.2156, 0.4058, 0.1334], ["C", "8f", 0.2154, 0.4076, 0.5162], ["Cl", "4e", 0, 0.5825, 0.25]], "relaxed_in": "r²SCAN+rVV10", "starting_structure": "a measured one from the Crystallography Open Database"}, "ground_state": {"method": "r²SCAN+rVV10", "program": "dft", "energy_above_hull_meV_per_atom": 125, "band_gap_eV": 4.39, "band_gap_with_spin_orbit_eV": 4.27, "magnetic_order": "none"}, "run_times": {"this_property": ["HSE06 single point with band energies (70 atoms, 12 k-points, bands at 5 k-points): 33 s on 32 vCPUs (Intel Xeon).", "HSE06 single point with band energies (70 atoms, 9 k-points, bands at 4 k-points): 19 s on 16 vCPUs (AMD EPYC).", "HSE06+SOC single point with band energies (70 atoms, 9 k-points, bands at 4 k-points): 95 s on 32 vCPUs (AMD EPYC).", "Together these used 73 vCPU-minutes."]}}